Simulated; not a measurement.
{"formula": "RbK2GaAs2", "space_group": "Ibam", "property": "refractive index and optical absorption", "method": {"name": "r²SCAN+rVV10 by independent particles, moved to HSE06's gap, without excitons, local fields, phonons or spin–orbit coupling", "program": "dft", "known_error": "In our tests on 54 crystals with direct gaps over 1.2 eV, it missed the refractive index measured below the gap by 3% on average, while Abbe numbers were about a quarter too high, and absorption near the edge was often only half the measured."}, "notes": ["The onsets share the error of HSE06's gap. In our tests on 150 semiconductors to which it gave 1 to 4 eV, HSE06 missed the measured gap by 0.3 eV on average, and was up to about 1 eV too narrow in ionic ones."], "caution": "The crystal's structure or ground state is in some doubt; see the notes after the results.", "values": {"refractive_index_at_long_wavelengths": 2.64, "electronic_permittivity": 6.98, "refractive_index_at_589_nm": 3.35, "refractive_index_at_589_nm_by_polarisation": {"along a": 3.22, "along b": 3.6, "along c": 3.24}, "birefringence_at_long_wavelengths": 0.132, "birefringence_at_589_nm": 0.382, "abbe_number": null, "onset_of_direct_absorption_at_1_per_μm_eV": 1.29, "onset_above_band_gap_eV": 0.21, "onset_of_direct_absorption_at_10_per_μm_eV": 2.06, "direct_absorption_at_589_nm_per_μm": 14, "efficiency_of_an_ideal_solar_cell_0.5_μm_thick_by_direct_absorption_percent": 26.6}, "structure": {"cell": {"a": 8.328, "b": 13.71, "c": 6.772}, "sites": [["Rb", "4a", 0, 0, 0.25], ["K", "8j", 0.1868, 0.3209, 0], ["Ga", "4b", 0.5, 0, 0.25], ["As", "8j", 0.1723, 0.5914, 0]], "relaxed_in": "r²SCAN+rVV10", "starting_structure": "a calculated one from the Alexandria database"}, "ground_state": {"method": "r²SCAN+rVV10", "program": "dft", "energy_above_hull_meV_per_atom": 22, "magnetic_order": "none"}, "notes_on_the_results": {"notes": ["Every transition is moved up by 0.36 eV, which makes the least direct gap 1.08 eV, as in HSE06. That is also its band gap.", "The transition across r²SCAN+rVV10's least direct gap, at Γ, is forbidden or nearly so: its Kane energy 2|p|²/m is under 0.01 eV. The first transition at that point whose mean Kane energy is 1 eV or more lies 0.12 eV higher.", "Some polarisation reaches 1 per μm at 1.22 eV, and at 1.44 eV all of them do, a spread of 0.22 eV. By axis, it is first reached at 1.30 eV along a, 1.22 eV along b and 1.44 eV along c.", "Up to 8 eV, the mean ε₂, smoothed by 0.1 eV, has a peak of 9.6 at 4.5 eV.", "Light of 589 nm lies above the direct gap, so the index there is the real part of a complex one, which we haven't tested and which can change fast with the wavelength. The mean index doesn't rise from 656 nm to 486, where it is 3.06 and 2.89, so it has no Abbe number.", "Sunlight (AM1.5G) offers 44.5 mA/cm² above the band gap of 1.08 eV, of which a film 500 nm thick on a mirror, with no reflection at its front, absorbs 36.8. With only the radiative loss of a perfect absorber with that gap, a film's efficiency would be 26.6%.", "The remaining notes are on the crystal's structure and ground state.", "At its size, the gap in r²SCAN+rVV10 is typically 20 to 40% too narrow, by our tests, and can be under half the real one."]}, "run_times": {"this_property": ["HSE06 single point with band energies (12 atoms, 48 k-points, bands at 3 k-points): 24 s on 16 vCPUs (Intel Xeon).", "r²SCAN+rVV10 single point with independent-particle optics (12 atoms, 96 k-points, 48-point k-mesh for the optics, 137 bands, k·p interpolation between the k-points): 1.8 min on 4 vCPUs (Intel Xeon).", "r²SCAN+rVV10 single point with independent-particle optics (12 atoms, 96 k-points, 1 k-point for the optics, 20 empty bands): 55 s on 4 vCPUs (Intel Xeon).", "Together these used 17 vCPU-minutes."]}}